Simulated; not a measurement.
{"formula": "La2Co2P2N", "space_group": "C2/m", "property": "relaxed structure and formation energy", "method": {"name": "r²SCAN", "program": "dft", "known_error": "On magnetic metals in our tests, it missed measured formation enthalpies by 0.08 eV per atom and volumes by 2% on average. Its competing phases and elements may have used any of our builds. Put on one zero, their energies agreed within 0.13 meV per atom in nine of ten, but about one magnetic run in fifty ended in another state."}, "notes": ["A learned potential took the relaxation's first steps, and DFT finished it. No distortion of lower symmetry was looked for, except any that an order of spins or orbitals brings, so the crystal may be unstable against one.", "The hull is built from a list of measured and predicted phases of these elements, in the same method. Most of those were relaxed by a learned potential and then loosely by DFT, which in a few left the potential's cell as it was.", "In our tests the cohesive energies of 22 transition metals missed by 0.4 eV per atom on average, and a compound carries its elements' errors in proportion.", "The states at the Fermi level are averaged over about 0.1 eV.", "Our list of phases has no other structure of this formula, so none was compared.", "A non-collinear magnetic order, of which none was calculated, may be lower.", "r²SCAN can give a metal moments that are too large, or that the real one lacks, and can choose the wrong order.", "r²SCAN puts the magnetic metals Cr, Fe and Co too low in energy beside many of their compounds, so this crystal's energy above the hull may be too high."], "caution": "Some of these results are doubtful; see the notes after them.", "values": {"formation_energy_eV_per_atom": -1.093, "energy_above_hull_meV_per_atom": 154, "cohesive_energy_eV_per_atom": 5.22, "band_gap_eV": 0.0, "states_at_fermi_level_per_eV_per_atom": 0.7, "unenhanced_sommerfeld_coefficient_mJ_per_K2_per_mol_of_atoms": 1.64, "density_g_per_cm3": 6.62, "volume_Å3_per_atom": 16.9, "magnetic_order": "ferromagnetic", "kind_of_order_is_decided_in_this_method": false, "net_moment_μB_per_formula_unit": 2.69, "dimensions_of_bonding": 3, "is_polar": false, "nearest_neighbours_Å": {"Co–N": 1.9, "Co–P": 2.23, "La–N": 2.58}, "neighbours": {"La": "2 N at 2.58 Å (95° apart), 5 P (1 at 2.99, 2 at 3.17 and 2 at 3.18 Å), 6 Co at 3.10 to 3.56 Å and 4 La (1 at 3.49, 1 at 3.60 and 2 at 3.80 Å) [1 more P at 3.62 Å]", "Co": "1 N at 1.90 Å, 3 P (2 at 2.23 and 1 at 2.27 Å), 2 Co at 2.78 Å and 5 La (2 at 3.10, 2 at 3.30 and 1 at 3.34 Å) [CoNP₃ tetrahedron, angles 104 to 117°]", "P": "3 Co (2 at 2.23 and 1 at 2.27 Å) and 5 La (1 at 2.99, 2 at 3.17 and 2 at 3.18 Å)", "N": "2 Co at 1.90 Å (180° apart) and 4 La at 2.58 Å"}, "lowest_mixture_of_other_formulas": [{"formula": "LaCoPN", "space_group": "P4/nmm", "share_of_atoms": 0.571, "formation_energy_eV_per_atom": -1.27, "structure_is_by_analogy": true}, {"formula": "LaP", "space_group": "Fm-3m", "share_of_atoms": 0.286, "formation_energy_eV_per_atom": -1.823, "structure_is_from": "the Materials Project"}, {"formula": "Co", "share_of_atoms": 0.143}], "energy_above_that_mixture_meV_per_atom": 154}, "structure": {"cell": {"a": 11.051, "b": 3.801, "c": 6.834, "beta": 124.49}, "sites": [["La", "4i", 0.4485, 0, 0.707], ["Co", "4i", 0.1945, 0, 0.0775], ["P", "4i", 0.1905, 0, 0.7419], ["N", "2a", 0, 0, 0]], "relaxed_in": "r²SCAN", "before_relaxation": {"source": "a calculated one from the Alexandria database", "space_group": "C2/m", "cell": {"a": 11.065, "b": 3.78, "c": 6.817, "beta": 124.42}, "sites": [["La", "4i", 0.4459, 0, 0.7064], ["Co", "4i", 0.1968, 0, 0.0797], ["P", "4i", 0.1898, 0, 0.7409], ["N", "2a", 0, 0, 0]]}}, "notes_on_the_results": {"notes": ["Through its 5 P and 2 N, La shares faces with 3 La, edges with 5 La and 6 Co, and corners with 6 La and 7 Co. Through its 3 P and 1 N, Co shares edges with 6 La and 2 Co, and corners with 7 La and 3 Co (Co–P/N–Co 117 to 180°).", "The formation energy is relative to double hcp La, ferromagnetic fcc Co (lower in r²SCAN than its usual form), black P (measured enthalpies usually start from red P or else from white P, which lies higher) and N₂ molecules.", "The magnetic order is undecided, since the lowest states are too close to rank with confidence."]}, "run_times": {"relaxation_and_ground_state": ["The learned potential PET-OMat, first guess at the structure, which DFT may not use (7 atoms): 15 s on 4 vCPUs (AMD EPYC).", "r²SCAN single point, 2 runs (7 atoms): 20 s (432 k-points, light settings) and 24 s (100 k-points, spin-polarised) on 4 vCPUs (Intel Xeon).", "r²SCAN single point, 22 runs (spin-polarised): from 8 s (7 atoms, 432 k-points, light settings) to 2.3 min (28 atoms, 288 k-points) on 16 vCPUs, summing to 9.0 min.", "r²SCAN relaxation, 6 runs (spin-polarised): from 22 s (7 atoms, 320 k-points, 6 steps) to 99 s (28 atoms, 90 k-points, 6 steps) on 16 vCPUs, summing to 4.5 min.", "r²SCAN single point with band energies (7 atoms, 1,152 k-points, bands at 482 k-points, spin-polarised): 57 s on 16 vCPUs (Intel Xeon).", "Together these used 3.9 vCPU-hours."]}}